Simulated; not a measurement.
{"formula": "Ca2VO4Cl", "space_group": "Pbcm", "property": "band gap", "method": {"name": "HSE06, without phonons or spin–orbit coupling, but for the values that name the coupling", "program": "dft"}, "notes": ["Coordinates of k are in the reciprocal axes of the conventional cell."], "values": {"band_gap_eV": 4.93, "gap_type": "direct", "valence_top_at": "zone-boundary point k = (0.5, 0, 0)", "conduction_bottom_at": "zone-boundary point k = (0.5, 0, 0)", "least_direct_gap_eV": 4.93, "band_gap_with_spin_orbit_eV": 4.93}, "structure": {"cell": {"a": 6.291, "b": 7.13, "c": 11.036}, "sites": [["Ca", "4c", 0.1207, 0.25, 0], ["Ca", "4d", 0.3603, 0.528, 0.25], ["V", "4c", 0.6258, 0.25, 0], ["O", "8e", 0.2107, 0.5651, 0.0286], ["O", "8e", 0.464, 0.231, 0.624], ["Cl", "4d", 0.0146, 0.808, 0.25]], "relaxed_in": "r²SCAN", "starting_structure": "a measured one from the Crystallography Open Database"}, "ground_state": {"method": "r²SCAN", "program": "dft", "energy_above_hull_meV_per_atom": 0, "band_gap_eV": 3.85, "magnetic_order": "none"}, "notes_on_the_results": {"notes": ["The valence bands are as high at Γ, to within 0.01 eV.", "Spin–orbit coupling doesn't change the gap in r²SCAN on this structure, and so is taken not to change HSE06's."], "on_the_method": {"known_error": "In our tests on 35 oxides of early transition metals to which it gave over 4 eV, HSE06's gap was always wider than the measured one, mostly an edge of absorption, by 1.0 eV on average."}}, "run_times": {"this_property": ["HSE06 single point with band energies (32 atoms, 12 k-points, bands at 6 k-points): 46 s on 16 vCPUs (AMD EPYC).", "r²SCAN+SOC single point with band energies (32 atoms, 24 k-points, with a search for the band edges over many further k-points): 34 s on 16 vCPUs (AMD EPYC).", "Together these used 21 vCPU-minutes.", "Of these, the runs added for a study of the band edges with spin–orbit coupling (methods run: r²SCAN+SOC) used 9.1 vCPU-minutes.", "A calculation may also rest on runs that weren't added for it."]}}